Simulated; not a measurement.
{"formula": "C14H12CdN4OS2", "space_group": "C2/c", "property": "band gap", "method": {"name": "HSE06, without phonons or spin–orbit coupling, but for the values that name the coupling", "program": "dft", "known_error": "In our tests on crystals other than halides to which it gave 4 to 6 eV, HSE06 missed 14 measured band gaps by 0.4 eV on average, nearly always too narrow, and 28 edges of absorption by as much, either way."}, "caution": "The crystal's structure or ground state is in some doubt; see the notes after the results.", "structure": {"cell": {"a": 9.447, "b": 7.856, "c": 20.159, "beta": 92.8}, "sites": [["Cd", "4a", 0, 0, 0], ["C", "8f", 0.0629, 0.4491, 0.329], ["C", "8f", 0.1021, 0.3212, 0.2858], ["C", "8f", 0.1467, 0.386, 0.5391], ["C", "8f", 0.1527, 0.1314, 0.6829], ["C", "8f", 0.1665, 0.4633, 0.8663], ["C", "8f", 0.1906, 0, 0.1409], ["C", "8f", 0.2438, 0.2782, 0.2806], ["O", "4e", 0, 0.2276, 0.25], ["N", "8f", 0.0685, 0.2758, 0.5235], ["N", "8f", 0.0847, 0.094, 0.1047], ["H", "8f", 0.0059, 0.1023, 0.3704], ["H", "8f", 0.0482, 0.4798, 0.1665], ["H", "8f", 0.0415, 0.1614, 0.6878], ["H", "8f", 0.1177, 0.2146, 0.0943], ["H", "8f", 0.1357, 0.3664, 0.901], ["H", "8f", 0.2277, 0.3237, 0.7524], ["S", "8f", 0.2506, 0.4563, 0.0624]], "relaxed_in": "r²SCAN+rVV10", "starting_structure": "a measured one from the Crystallography Open Database"}, "values": {"band_gap_eV": 4.08, "gap_type": "direct", "valence_top_at": "Γ", "conduction_bottom_at": "Γ", "least_direct_gap_eV": 4.08, "band_gap_with_spin_orbit_eV": 4.08}, "ground_state": {"method": "r²SCAN+rVV10", "program": "dft", "energy_above_hull_meV_per_atom": 228, "band_gap_eV": 3.28, "magnetic_order": "none"}, "notes_on_the_results": {"notes": ["Spin–orbit coupling doesn't change the gap in r²SCAN on this structure, and so is taken not to change HSE06's.", "The remaining notes are on the crystal's structure and ground state.", "Its volume ends 5% smaller than in the measured structure from which it began."]}, "run_times": {"this_property": ["HSE06 single point with band energies (68 atoms, 9 k-points, bands at 5 k-points): 35 s on 16 vCPUs (AMD EPYC).", "r²SCAN single point, 2 runs (68 atoms): 9 s (15 k-points) and 17 s (50 k-points) on 16 vCPUs (AMD EPYC).", "r²SCAN single point with band energies, 2 runs (68 atoms, 15 k-points): 10 s (bands at 5 k-points) and 21 s (bands at 41 k-points) on 16 vCPUs (AMD EPYC).", "r²SCAN+SOC single point with band energies (68 atoms, 15 k-points, with a search for the band edges over many further k-points): 33 s on 16 vCPUs (AMD EPYC).", "Together these used 33 vCPU-minutes.", "Of these, the runs added for a study of the band edges with spin–orbit coupling (methods run: r²SCAN, r²SCAN+SOC) used 24 vCPU-minutes.", "A calculation may also rest on runs that weren't added for it."]}}